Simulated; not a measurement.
{"material": "amorphous GaNbO₄ on 4H-SiC", "family": "amorphous insulators on GaN and silicon carbide", "design": {"channel": "4H-SiC", "host": "Nb", "guest": "Ga", "share": 0.5, "nitrogen": 0}, "what": "one periodic stack of amorphous GaNbO₄ and 4H-SiC(0001), with two interfaces", "formula": "Ga17Nb17C120H24O80Si120", "method": "Quenched from the melt with the learned potential PET-MAD, and partly relaxed in r²SCAN with the channel's inner planes held. The barriers use this stack's line-up, HSE06 edges for the channel, and dielectric-dependent PBE0 edges for the vibrating glass. The channel is two mirrored halves, whose backs are capped with hydrogen and face each other across a gap.", "check_against_measurements": {"summary": "Barriers for holes were compared with 18 photoemission values from three groups, mostly of simple oxides on GaN. A change of insulator within one group's values was 0.63 eV off, against 1.03 eV for predicting no change, but among the metal oxides alone it was hardly better than predicting no change. Barriers for electrons failed the same check (1.6 eV off, no better than no change), and oxynitrides, the interface's own dipole and the other properties are unchecked.", "properties": {"barrier for holes": {"bar": "missed, with an error in a change of 0.63 eV, where 0.5 was allowed and predicting no change gives 1.03", "least_change_taken_as_resolved": "0.65 eV"}}, "failed": {"barrier for electrons": "an error in a change of 1.63 eV, against a bar of 0.50 and 1.60 for predicting no change"}}, "known_limit": "Against 12 measured cases on GaN and SiC, ten of this method's conduction edges were within about 0.8 eV, as often high as low. MgO's was about 3 eV too low, and that of an oxide of Al and Ti 1.5 eV too high. So a change in the barrier for electrons between insulators was no better than predicting none.", "caveats": ["By our own rule, a cell is partly crystallised if its cations' strongest Bragg peak is over half a perfect crystal's. Glassy ones have 0.15 to 0.4 of it, and some lie between.", "The hybrid's gaps of these glasses can miss those of real films by about 2 eV either way. Silica's is 9.9 eV against a measured 8.9 (Afanas'ev and Stesmans, 2000), and MgO's barriers on GaN are 2.3 eV for holes and 0.1 for electrons, against a measured 1.2 and 2.8 (Supardan and colleagues, 2019)."], "quench_ps": 14.1, "partly_crystallised": false, "strongest_bragg_peak_of_the_cations": 0.231, "barriers_ev": {"electrons": 0.201, "holes": 2.294}, "r2scan_gap_at_one_k_point_ev": 1.853, "largest_force_left_ev_angstrom": 0.101, "structure_from_learned_potential": {"lattice_angstrom": [[9.228, 5.328, 0.0], [-9.228, 5.328, 0.0], [0.0, 0.0, 47.213]], "sites_fractional": [["Si", 0.9994, 0.5029, 0.5806], ["Si", 0.1665, 0.8409, 0.5799], ["Si", 0.9982, 0.0058, 0.5801], ["Si", 0.1615, 0.3329, 0.5816], ["Si", 0.328, 0.6676, 0.5807], ["Si", 0.3328, 0.171, 0.581], ["Si", 0.4983, 0.5066, 0.5813], ["Si", 0.6636, 0.8362, 0.5806], ["Si", 0.4981, 0.0035, 0.5803], ["Si", 0.6673, 0.3376, 0.5801], ["Si", 0.8326, 0.6706, 0.5806], ["Si", 0.8325, 0.1729, 0.5811], ["C", 0.1645, 0.6713, 0.5677], ["C", 0.3326, 0.0043, 0.5666], ["C", 0.1656, 0.1697, 0.5674], ["C", 0.3292, 0.5008, 0.5678], ["C", 0.4965, 0.8343, 0.5674], ["C", 0.4998, 0.3391, 0.5682], ["C", 0.6658, 0.6702, 0.5674], ["C", 0.8307, 0.0039, 0.5678], ["C", 0.6657, 0.1694, 0.5671], ["C", 0.834, 0.5043, 0.5671], ["C", 0.9989, 0.8384, 0.5671], ["C", 0.999, 0.3368, 0.5669], ["Si", 0.1663, 0.6674, 0.5273], ["Si", 0.3332, 0.0007, 0.527], ["Si", 0.1665, 0.1672, 0.5274], ["Si", 0.3324, 0.4998, 0.5276], ["Si", 0.4992, 0.8332, 0.5273], ["Si", 0.4999, 0.3345, 0.5277], ["Si", 0.6664, 0.6671, 0.5274], ["Si", 0.8328, 0.0007, 0.5274], ["Si", 0.6667, 0.1671, 0.5273], ["Si", 0.8336, 0.5006, 0.5272], ["Si", 0.9999, 0.8343, 0.5271], ["Si", 0.9998, 0.3339, 0.5273], ["C", 0.1667, 0.5, 0.5139], ["C", 0.3333, 0.8333, 0.5139], ["C", 0.1667, 1.0, 0.5139], ["C", 0.3333, 0.3333, 0.5139], ["C", 0.5, 0.6667, 0.5139], ["C", 0.5, 0.1667, 0.5139], ["C", 0.6667, 0.5, 0.5139], ["C", 0.8333, 0.8333, 0.5139], ["C", 0.6667, 1.0, 0.5139], ["C", 0.8333, 0.3333, 0.5139], ["C", 0.0, 0.6667, 0.5139], ["C", 0.0, 0.1667, 0.5139], ["Si", 0.1667, 0.5, 0.4738], ["Si", 0.3333, 0.8333, 0.4738], ["Si", 0.1667, 1.0, 0.4738], ["Si", 0.3333, 0.3333, 0.4738], ["Si", 0.5, 0.6667, 0.4738], ["Si", 0.5, 0.1667, 0.4738], ["Si", 0.6667, 0.5, 0.4738], ["Si", 0.8333, 0.8333, 0.4738], ["Si", 0.6667, 1.0, 0.4738], ["Si", 0.8333, 0.3333, 0.4738], ["Si", 0.0, 0.6667, 0.4738], ["Si", 0.0, 0.1667, 0.4738], ["C", 0.1667, 0.6667, 0.4604], ["C", 0.3333, 0.0, 0.4604], ["C", 0.1667, 0.1667, 0.4604], ["C", 0.3333, 0.5, 0.4604], ["C", 0.5, 0.8333, 0.4604], ["C", 0.5, 0.3333, 0.4604], ["C", 0.6667, 0.6667, 0.4604], ["C", 0.8333, 0.0, 0.4604], ["C", 0.6667, 0.1667, 0.4604], ["C", 0.8333, 0.5, 0.4604], ["C", 0.0, 0.8333, 0.4604], ["C", 0.0, 0.3333, 0.4604], ["Si", 0.1667, 0.6667, 0.4204], ["Si", 0.3333, 0.0, 0.4204], ["Si", 0.1667, 0.1667, 0.4204], ["Si", 0.3333, 0.5, 0.4204], ["Si", 0.5, 0.8333, 0.4204], ["Si", 0.5, 0.3333, 0.4204], ["Si", 0.6667, 0.6667, 0.4204], ["Si", 0.8333, 0.0, 0.4204], ["Si", 0.6667, 0.1667, 0.4204], ["Si", 0.8333, 0.5, 0.4204], ["Si", 0.0, 0.8333, 0.4204], ["Si", 0.0, 0.3333, 0.4204], ["C", 1.0, 0.5, 0.4072], ["C", 0.1667, 0.8333, 0.4072], ["C", 0.0, 0.0, 0.4072], ["C", 0.1667, 0.3333, 0.4072], ["C", 0.3333, 0.6667, 0.4072], ["C", 0.3333, 0.1667, 0.4072], ["C", 0.5, 0.5, 0.4072], ["C", 0.6667, 0.8333, 0.4072], ["C", 0.5, 1.0, 0.4072], ["C", 0.6667, 0.3333, 0.4072], ["C", 0.8333, 0.6667, 0.4072], ["C", 0.8333, 0.1667, 0.4072], ["Si", 1.0, 0.5, 0.3671], ["Si", 0.1667, 0.8333, 0.3671], ["Si", 0.0, 0.0, 0.3671], ["Si", 0.1667, 0.3333, 0.3671], ["Si", 0.3333, 0.6667, 0.3671], ["Si", 0.3333, 0.1667, 0.3671], ["Si", 0.5, 0.5, 0.3671], ["Si", 0.6667, 0.8333, 0.3671], ["Si", 0.5, 1.0, 0.3671], ["Si", 0.6667, 0.3333, 0.3671], ["Si", 0.8333, 0.6667, 0.3671], ["Si", 0.8333, 0.1667, 0.3671], ["C", 0.1667, 0.6667, 0.3538], ["C", 0.3333, 0.0, 0.3538], ["C", 0.1667, 0.1667, 0.3538], ["C", 0.3333, 0.5, 0.3538], ["C", 0.5, 0.8333, 0.3538], ["C", 0.5, 0.3333, 0.3538], ["C", 0.6667, 0.6667, 0.3538], ["C", 0.8333, 0.0, 0.3538], ["C", 0.6667, 0.1667, 0.3538], ["C", 0.8333, 0.5, 0.3538], ["C", 0.0, 0.8333, 0.3538], ["C", 0.0, 0.3333, 0.3538], ["H", 0.1667, 0.6667, 0.3311], ["H", 0.3333, 0.0, 0.3311], ["H", 0.1667, 0.1667, 0.3311], ["H", 0.3333, 0.5, 0.3311], ["H", 0.5, 0.8333, 0.3311], ["H", 0.5, 0.3333, 0.3311], ["H", 0.6667, 0.6667, 0.3311], ["H", 0.8333, 0.0, 0.3311], ["H", 0.6667, 0.1667, 0.3311], ["H", 0.8333, 0.5, 0.3311], ["H", 0.0, 0.8333, 0.3311], ["H", 0.0, 0.3333, 0.3311], ["Si", 0.0007, 0.4977, 0.9984], ["Si", 0.1693, 0.8381, 0.9987], ["Si", 0.0032, 0.0045, 0.0024], ["Si", 0.1665, 0.3339, 0.9997], ["Si", 0.3339, 0.6656, 0.0002], ["Si", 0.3366, 0.1695, 0.0002], ["Si", 0.5014, 0.4997, 0.9998], ["Si", 0.6661, 0.8303, 0.0013], ["Si", 0.5008, 0.9996, 0.0017], ["Si", 0.6709, 0.3332, 0.9994], ["Si", 0.8402, 0.6691, 0.9982], ["Si", 0.8348, 0.164, 0.0001], ["C", 0.1663, 0.6674, 0.0118], ["C", 0.3337, 0.0008, 0.0134], ["C", 0.1702, 0.1708, 0.0141], ["C", 0.3341, 0.4994, 0.0132], ["C", 0.4996, 0.8315, 0.014], ["C", 0.5044, 0.3353, 0.0129], ["C", 0.6701, 0.6648, 0.0128], ["C", 0.8325, 0.9983, 0.0138], ["C", 0.6689, 0.1659, 0.0134], ["C", 0.8373, 0.5015, 0.0125], ["C", 0.0033, 0.8357, 0.013], ["C", 0.0003, 0.3331, 0.0132], ["Si", 0.1661, 0.6666, 0.0527], ["Si", 0.3328, 0.9999, 0.0533], ["Si", 0.1676, 0.1679, 0.0536], ["Si", 0.3333, 0.4996, 0.0532], ["Si", 0.4997, 0.8327, 0.0537], ["Si", 0.501, 0.334, 0.053], ["Si", 0.6674, 0.6658, 0.053], ["Si", 0.8329, 0.9999, 0.0537], ["Si", 0.6673, 0.1669, 0.0533], ["Si", 0.8342, 0.5004, 0.0527], ["Si", 0.0007, 0.8333, 0.0531], ["Si", 1.0, 0.3336, 0.0531], ["C", 0.1667, 0.5, 0.0665], ["C", 0.3333, 0.8333, 0.0665], ["C", 0.1667, 1.0, 0.0665], ["C", 0.3333, 0.3333, 0.0665], ["C", 0.5, 0.6667, 0.0665], ["C", 0.5, 0.1667, 0.0665], ["C", 0.6667, 0.5, 0.0665], ["C", 0.8333, 0.8333, 0.0665], ["C", 0.6667, 1.0, 0.0665], ["C", 0.8333, 0.3333, 0.0665], ["C", 0.0, 0.6667, 0.0665], ["C", 0.0, 0.1667, 0.0665], ["Si", 0.1667, 0.5, 0.1067], ["Si", 0.3333, 0.8333, 0.1067], ["Si", 0.1667, 1.0, 0.1067], ["Si", 0.3333, 0.3333, 0.1067], ["Si", 0.5, 0.6667, 0.1067], ["Si", 0.5, 0.1667, 0.1067], ["Si", 0.6667, 0.5, 0.1067], ["Si", 0.8333, 0.8333, 0.1067], ["Si", 0.6667, 1.0, 0.1067], ["Si", 0.8333, 0.3333, 0.1067], ["Si", 0.0, 0.6667, 0.1067], ["Si", 0.0, 0.1667, 0.1067], ["C", 0.1667, 0.6667, 0.12], ["C", 0.3333, 0.0, 0.12], ["C", 0.1667, 0.1667, 0.12], ["C", 0.3333, 0.5, 0.12], ["C", 0.5, 0.8333, 0.12], ["C", 0.5, 0.3333, 0.12], ["C", 0.6667, 0.6667, 0.12], ["C", 0.8333, 0.0, 0.12], ["C", 0.6667, 0.1667, 0.12], ["C", 0.8333, 0.5, 0.12], ["C", 0.0, 0.8333, 0.12], ["C", 0.0, 0.3333, 0.12], ["Si", 0.1667, 0.6667, 0.16], ["Si", 0.3333, 0.0, 0.16], ["Si", 0.1667, 0.1667, 0.16], ["Si", 0.3333, 0.5, 0.16], ["Si", 0.5, 0.8333, 0.16], ["Si", 0.5, 0.3333, 0.16], ["Si", 0.6667, 0.6667, 0.16], ["Si", 0.8333, 0.0, 0.16], ["Si", 0.6667, 0.1667, 0.16], ["Si", 0.8333, 0.5, 0.16], ["Si", 0.0, 0.8333, 0.16], ["Si", 0.0, 0.3333, 0.16], ["C", 1.0, 0.5, 0.1732], ["C", 0.1667, 0.8333, 0.1732], ["C", 0.0, 0.0, 0.1732], ["C", 0.1667, 0.3333, 0.1732], ["C", 0.3333, 0.6667, 0.1732], ["C", 0.3333, 0.1667, 0.1732], ["C", 0.5, 0.5, 0.1732], ["C", 0.6667, 0.8333, 0.1732], ["C", 0.5, 1.0, 0.1732], ["C", 0.6667, 0.3333, 0.1732], ["C", 0.8333, 0.6667, 0.1732], ["C", 0.8333, 0.1667, 0.1732], ["Si", 1.0, 0.5, 0.2133], ["Si", 0.1667, 0.8333, 0.2133], ["Si", 0.0, 0.0, 0.2133], ["Si", 0.1667, 0.3333, 0.2133], ["Si", 0.3333, 0.6667, 0.2133], ["Si", 0.3333, 0.1667, 0.2133], ["Si", 0.5, 0.5, 0.2133], ["Si", 0.6667, 0.8333, 0.2133], ["Si", 0.5, 1.0, 0.2133], ["Si", 0.6667, 0.3333, 0.2133], ["Si", 0.8333, 0.6667, 0.2133], ["Si", 0.8333, 0.1667, 0.2133], ["C", 0.1667, 0.6667, 0.2267], ["C", 0.3333, 0.0, 0.2267], ["C", 0.1667, 0.1667, 0.2267], ["C", 0.3333, 0.5, 0.2267], ["C", 0.5, 0.8333, 0.2267], ["C", 0.5, 0.3333, 0.2267], ["C", 0.6667, 0.6667, 0.2267], ["C", 0.8333, 0.0, 0.2267], ["C", 0.6667, 0.1667, 0.2267], ["C", 0.8333, 0.5, 0.2267], ["C", 0.0, 0.8333, 0.2267], ["C", 0.0, 0.3333, 0.2267], ["H", 0.1667, 0.6667, 0.2493], ["H", 0.3333, 0.0, 0.2493], ["H", 0.1667, 0.1667, 0.2493], ["H", 0.3333, 0.5, 0.2493], ["H", 0.5, 0.8333, 0.2493], ["H", 0.5, 0.3333, 0.2493], ["H", 0.6667, 0.6667, 0.2493], ["H", 0.8333, 0.0, 0.2493], ["H", 0.6667, 0.1667, 0.2493], ["H", 0.8333, 0.5, 0.2493], ["H", 0.0, 0.8333, 0.2493], ["H", 0.0, 0.3333, 0.2493], ["O", 0.7371, 0.2434, 0.9103], ["Nb", 0.0296, 0.1408, 0.9363], ["O", 0.0242, 0.3171, 0.751], ["O", 0.4899, 0.0045, 0.6145], ["Nb", 0.5316, 0.6813, 0.9381], ["O", 0.6833, 0.329, 0.9654], ["O", 0.6505, 0.8122, 0.9669], ["Ga", 0.3916, 0.3176, 0.9403], ["O", 0.6466, 0.8283, 0.6154], ["O", 0.9989, 0.3442, 0.6587], ["O", 0.3515, 0.6294, 0.8121], ["O", 0.1659, 0.083, 0.7275], ["Ga", 0.9815, 0.6655, 0.684], ["O", 0.4096, 0.0338, 0.9122], ["Nb", 0.8764, 0.2123, 0.882], ["O", 0.6033, 0.0181, 0.7095], ["O", 0.5833, 0.5433, 0.8196], ["Ga", 0.0797, 0.7208, 0.8026], ["O", 0.7358, 0.1231, 0.8557], ["O", 0.0025, 0.5002, 0.6156], ["O", 0.8876, 0.6891, 0.8132], ["O", 0.0082, 0.0263, 0.9683], ["Nb", 0.7186, 0.6395, 0.7352], ["Nb", 0.0308, 0.591, 0.874], ["O", 0.7679, 0.8988, 0.8051], ["O", 0.8778, 0.4046, 0.8641], ["O", 0.528, 0.3605, 0.9153], ["Ga", 0.215, 0.9483, 0.7468], ["O", 0.1225, 0.1349, 0.6682], ["O", 0.5346, 0.5293, 0.7184], ["O", 0.3118, 0.5337, 0.6609], ["Ga", 0.8167, 0.3029, 0.946], ["O", 0.7213, 0.5323, 0.7652], ["O", 0.2049, 0.2153, 0.9214], ["O", 0.0484, 0.015, 0.8327], ["O", 0.473, 0.8476, 0.6617], ["Nb", 0.8115, 0.3436, 0.643], ["O", 0.0282, 0.2353, 0.8595], ["O", 0.006, 0.3159, 0.9216], ["O", 0.4141, 0.0772, 0.748], ["O", 0.6742, 0.1926, 0.6634], ["Ga", 0.8345, 0.862, 0.8999], ["O", 0.3449, 0.5203, 0.9224], ["O", 0.1459, 0.6645, 0.6697], ["O", 0.8271, 0.0394, 0.6636], ["O", 0.3201, 0.998, 0.6702], ["O", 0.1427, 0.5246, 0.8892], ["Ga", 0.5529, 0.2249, 0.8988], ["Ga", 0.9909, 0.8404, 0.6313], ["O", 0.9687, 0.6699, 0.9025], ["Ga", 0.1614, 0.0029, 0.6888], ["O", 0.8415, 0.1861, 0.6157], ["Ga", 0.1503, 0.5315, 0.6428], ["Nb", 0.085, 0.2067, 0.8197], ["O", 0.993, 0.005, 0.6157], ["O", 0.1432, 0.3167, 0.616], ["O", 0.1595, 0.3353, 0.9646], ["O", 0.4908, 0.99, 0.9672], ["Nb", 0.3888, 0.5556, 0.6994], ["O", 0.022, 0.5574, 0.7809], ["Ga", 0.349, 0.0221, 0.6323], ["Ga", 0.6451, 0.0114, 0.6711], ["O", 0.1844, 0.8522, 0.7124], ["Nb", 0.0013, 0.1696, 0.6459], ["O", 0.6129, 0.9823, 0.7701], ["Ga", 0.313, 0.8197, 0.6865], ["Ga", 0.0052, 0.7724, 0.9381], ["O", 0.3335, 0.1664, 0.6152], ["Nb", 0.8718, 0.8484, 0.8278], ["Nb", 0.4998, 0.683, 0.6394], ["O", 0.3636, 0.7028, 0.7119], ["O", 0.8434, 0.6833, 0.6149], ["O", 0.9982, 0.9254, 0.9205], ["O", 0.7489, 0.2827, 0.7512], ["O", 0.8652, 0.643, 0.7143], ["O", 0.1525, 0.8793, 0.7815], ["O", 0.8497, 0.4995, 0.6647], ["O", 0.5736, 0.6662, 0.6729], ["O", 0.3386, 0.174, 0.9663], ["Nb", 0.4235, 0.5298, 0.7983], ["O", 0.8595, 0.6792, 0.964], ["O", 0.175, 0.8491, 0.9631], ["Nb", 0.9152, 0.3621, 0.7763], ["O", 0.1083, 0.6987, 0.8408], ["O", 0.3344, 0.6616, 0.9653], ["O", 0.4919, 0.5008, 0.9644], ["O", 0.6753, 0.7063, 0.9148], ["O", 0.7873, 0.8368, 0.743], ["Nb", 0.167, 0.2533, 0.7464], ["O", 0.0806, 0.1445, 0.7811], ["O", 0.2039, 0.703, 0.9254], ["O", 0.7516, 0.3604, 0.808], ["O", 0.5449, 0.2366, 0.8608], ["O", 0.2707, 0.3411, 0.8207], ["O", 0.4969, 0.8253, 0.9215], ["O", 0.4985, 0.5343, 0.6157], ["O", 0.9558, 0.277, 0.807], ["O", 0.7975, 0.8124, 0.8633], ["O", 0.0048, 0.84, 0.6694], ["Ga", 0.7171, 0.5115, 0.8031], ["O", 0.3165, 0.6576, 0.6158], ["Nb", 0.3715, 0.8876, 0.9361], ["Nb", 0.5923, 0.0948, 0.7432], ["Nb", 0.1734, 0.5122, 0.9325], ["O", 0.8439, 0.1634, 0.9651], ["O", 0.5441, 0.6603, 0.7688], ["O", 0.6861, 0.3455, 0.6144], ["O", 0.1661, 0.8591, 0.6153], ["Ga", 0.7006, 0.2713, 0.8424], ["O", 0.3265, 0.3802, 0.7659], ["Ga", 0.6743, 0.8528, 0.7706], ["O", 0.2342, 0.3779, 0.7122], ["O", 0.8653, 0.0537, 0.9058], ["O", 0.0007, 0.4825, 0.9627]]}, "structure_after_r2scan": {"lattice_angstrom": [[9.228, 5.328, 0.0], [-9.228, 5.328, 0.0], [0.0, 0.0, 47.213]], "sites_fractional": [["Si", 0.9999, 0.5, 0.5806], ["Si", 0.1675, 0.8382, 0.5796], ["Si", 0.9992, 0.003, 0.5798], ["Si", 0.1628, 0.3312, 0.5813], ["Si", 0.3296, 0.6653, 0.5804], ["Si", 0.3337, 0.1684, 0.5811], ["Si", 0.4994, 0.5036, 0.5805], ["Si", 0.6644, 0.8338, 0.5801], ["Si", 0.499, 0.0011, 0.5801], ["Si", 0.6683, 0.3351, 0.5799], ["Si", 0.8332, 0.6683, 0.5804], ["Si", 0.8336, 0.1703, 0.5808], ["C", 0.1655, 0.6689, 0.5678], ["C", 0.3334, 0.0022, 0.5665], ["C", 0.1665, 0.1678, 0.5675], ["C", 0.3302, 0.4988, 0.5676], ["C", 0.4975, 0.8326, 0.5673], ["C", 0.5005, 0.3364, 0.5681], ["C", 0.6668, 0.6683, 0.5671], ["C", 0.8319, 0.0016, 0.5678], ["C", 0.6665, 0.1673, 0.5671], ["C", 0.8345, 0.5023, 0.5672], ["C", 0.9997, 0.836, 0.567], ["C", 0.9998, 0.3346, 0.5668], ["Si", 0.1665, 0.6669, 0.5273], ["Si", 0.3333, 0.0004, 0.527], ["Si", 0.1667, 0.1669, 0.5274], ["Si", 0.3324, 0.4993, 0.5274], ["Si", 0.4993, 0.8329, 0.5273], ["Si", 0.5, 0.3339, 0.5276], ["Si", 0.6666, 0.6667, 0.5272], ["Si", 0.8329, 0.0003, 0.5273], ["Si", 0.6668, 0.1667, 0.5272], ["Si", 0.8337, 0.5003, 0.5273], ["Si", 0.0, 0.834, 0.527], ["Si", 0.9999, 0.3335, 0.5272], ["C", 0.1667, 0.5, 0.5139], ["C", 0.3333, 0.8333, 0.5139], ["C", 0.1667, 1.0, 0.5139], ["C", 0.3333, 0.3333, 0.5139], ["C", 0.5, 0.6667, 0.5139], ["C", 0.5, 0.1667, 0.5139], ["C", 0.6667, 0.5, 0.5139], ["C", 0.8333, 0.8333, 0.5139], ["C", 0.6667, 1.0, 0.5139], ["C", 0.8333, 0.3333, 0.5139], ["C", 0.0, 0.6667, 0.5139], ["C", 0.0, 0.1667, 0.5139], ["Si", 0.1667, 0.5, 0.4738], ["Si", 0.3333, 0.8333, 0.4738], ["Si", 0.1667, 1.0, 0.4738], ["Si", 0.3333, 0.3333, 0.4738], ["Si", 0.5, 0.6667, 0.4738], ["Si", 0.5, 0.1667, 0.4738], ["Si", 0.6667, 0.5, 0.4738], ["Si", 0.8333, 0.8333, 0.4738], ["Si", 0.6667, 1.0, 0.4738], ["Si", 0.8333, 0.3333, 0.4738], ["Si", 0.0, 0.6667, 0.4738], ["Si", 0.0, 0.1667, 0.4738], ["C", 0.1667, 0.6667, 0.4604], ["C", 0.3333, 0.0, 0.4604], ["C", 0.1667, 0.1667, 0.4604], ["C", 0.3333, 0.5, 0.4604], ["C", 0.5, 0.8333, 0.4604], ["C", 0.5, 0.3333, 0.4604], ["C", 0.6667, 0.6667, 0.4604], ["C", 0.8333, 0.0, 0.4604], ["C", 0.6667, 0.1667, 0.4604], ["C", 0.8333, 0.5, 0.4604], ["C", 0.0, 0.8333, 0.4604], ["C", 0.0, 0.3333, 0.4604], ["Si", 0.1667, 0.6667, 0.4204], ["Si", 0.3333, 0.0, 0.4204], ["Si", 0.1667, 0.1667, 0.4204], ["Si", 0.3333, 0.5, 0.4204], ["Si", 0.5, 0.8333, 0.4204], ["Si", 0.5, 0.3333, 0.4204], ["Si", 0.6667, 0.6667, 0.4204], ["Si", 0.8333, 0.0, 0.4204], ["Si", 0.6667, 0.1667, 0.4204], ["Si", 0.8333, 0.5, 0.4204], ["Si", 0.0, 0.8333, 0.4204], ["Si", 0.0, 0.3333, 0.4204], ["C", 1.0, 0.5, 0.4072], ["C", 0.1667, 0.8333, 0.4072], ["C", 0.0, 0.0, 0.4072], ["C", 0.1667, 0.3333, 0.4072], ["C", 0.3333, 0.6667, 0.4072], ["C", 0.3333, 0.1667, 0.4072], ["C", 0.5, 0.5, 0.4072], ["C", 0.6667, 0.8333, 0.4072], ["C", 0.5, 1.0, 0.4072], ["C", 0.6667, 0.3333, 0.4072], ["C", 0.8333, 0.6667, 0.4072], ["C", 0.8333, 0.1667, 0.4072], ["Si", 1.0, 0.5, 0.3671], ["Si", 0.1667, 0.8333, 0.3671], ["Si", 0.0, 0.0, 0.3671], ["Si", 0.1667, 0.3333, 0.3671], ["Si", 0.3333, 0.6667, 0.3671], ["Si", 0.3333, 0.1667, 0.3671], ["Si", 0.5, 0.5, 0.3671], ["Si", 0.6667, 0.8333, 0.3671], ["Si", 0.5, 1.0, 0.3671], ["Si", 0.6667, 0.3333, 0.3671], ["Si", 0.8333, 0.6667, 0.3671], ["Si", 0.8333, 0.1667, 0.3671], ["C", 0.1667, 0.6667, 0.3538], ["C", 0.3333, 0.0, 0.3538], ["C", 0.1667, 0.1667, 0.3538], ["C", 0.3333, 0.5, 0.3538], ["C", 0.5, 0.8333, 0.3538], ["C", 0.5, 0.3333, 0.3538], ["C", 0.6667, 0.6667, 0.3538], ["C", 0.8333, 0.0, 0.3538], ["C", 0.6667, 0.1667, 0.3538], ["C", 0.8333, 0.5, 0.3538], ["C", 0.0, 0.8333, 0.3538], ["C", 0.0, 0.3333, 0.3538], ["H", 0.1667, 0.6667, 0.3311], ["H", 0.3333, 0.0, 0.3311], ["H", 0.1667, 0.1667, 0.3311], ["H", 0.3333, 0.5, 0.3311], ["H", 0.5, 0.8333, 0.3311], ["H", 0.5, 0.3333, 0.3311], ["H", 0.6667, 0.6667, 0.3311], ["H", 0.8333, 0.0, 0.3311], ["H", 0.6667, 0.1667, 0.3311], ["H", 0.8333, 0.5, 0.3311], ["H", 0.0, 0.8333, 0.3311], ["H", 0.0, 0.3333, 0.3311], ["Si", 0.9993, 0.4955, 0.9986], ["Si", 0.1671, 0.8341, 0.9983], ["Si", 0.0019, 0.0016, 0.0026], ["Si", 0.1657, 0.3316, 0.0001], ["Si", 0.3312, 0.6632, 0.9998], ["Si", 0.3351, 0.1672, 0.0002], ["Si", 0.5001, 0.4978, 0.9998], ["Si", 0.6645, 0.8286, 0.0015], ["Si", 0.4982, 0.9966, 0.0011], ["Si", 0.6691, 0.3308, 0.9994], ["Si", 0.837, 0.6667, 0.9987], ["Si", 0.8328, 0.1612, 0.0004], ["C", 0.165, 0.6654, 0.0117], ["C", 0.3318, 0.9981, 0.013], ["C", 0.169, 0.1683, 0.0141], ["C", 0.3333, 0.4986, 0.013], ["C", 0.4978, 0.8296, 0.0136], ["C", 0.5028, 0.3334, 0.0129], ["C", 0.6681, 0.6632, 0.0129], ["C", 0.8313, 0.9958, 0.0139], ["C", 0.6662, 0.1629, 0.0133], ["C", 0.8356, 0.4994, 0.0124], ["C", 0.0022, 0.8331, 0.0129], ["C", 0.9991, 0.3311, 0.0133], ["Si", 0.1659, 0.6664, 0.0527], ["Si", 0.3324, 0.9993, 0.0532], ["Si", 0.1675, 0.1676, 0.0536], ["Si", 0.3332, 0.4996, 0.0532], ["Si", 0.4992, 0.8323, 0.0535], ["Si", 0.5008, 0.3337, 0.053], ["Si", 0.667, 0.6655, 0.0531], ["Si", 0.8325, 0.9993, 0.0537], ["Si", 0.6666, 0.166, 0.0532], ["Si", 0.8339, 0.4999, 0.0527], ["Si", 0.0008, 0.8329, 0.0531], ["Si", 0.9997, 0.3332, 0.0532], ["C", 0.1667, 0.5, 0.0665], ["C", 0.3333, 0.8333, 0.0665], ["C", 0.1667, 1.0, 0.0665], ["C", 0.3333, 0.3333, 0.0665], ["C", 0.5, 0.6667, 0.0665], ["C", 0.5, 0.1667, 0.0665], ["C", 0.6667, 0.5, 0.0665], ["C", 0.8333, 0.8333, 0.0665], ["C", 0.6667, 1.0, 0.0665], ["C", 0.8333, 0.3333, 0.0665], ["C", 0.0, 0.6667, 0.0665], ["C", 0.0, 0.1667, 0.0665], ["Si", 0.1667, 0.5, 0.1067], ["Si", 0.3333, 0.8333, 0.1067], ["Si", 0.1667, 1.0, 0.1067], ["Si", 0.3333, 0.3333, 0.1067], ["Si", 0.5, 0.6667, 0.1067], ["Si", 0.5, 0.1667, 0.1067], ["Si", 0.6667, 0.5, 0.1067], ["Si", 0.8333, 0.8333, 0.1067], ["Si", 0.6667, 1.0, 0.1067], ["Si", 0.8333, 0.3333, 0.1067], ["Si", 0.0, 0.6667, 0.1067], ["Si", 0.0, 0.1667, 0.1067], ["C", 0.1667, 0.6667, 0.12], ["C", 0.3333, 0.0, 0.12], ["C", 0.1667, 0.1667, 0.12], ["C", 0.3333, 0.5, 0.12], ["C", 0.5, 0.8333, 0.12], ["C", 0.5, 0.3333, 0.12], ["C", 0.6667, 0.6667, 0.12], ["C", 0.8333, 0.0, 0.12], ["C", 0.6667, 0.1667, 0.12], ["C", 0.8333, 0.5, 0.12], ["C", 0.0, 0.8333, 0.12], ["C", 0.0, 0.3333, 0.12], ["Si", 0.1667, 0.6667, 0.16], ["Si", 0.3333, 0.0, 0.16], ["Si", 0.1667, 0.1667, 0.16], ["Si", 0.3333, 0.5, 0.16], ["Si", 0.5, 0.8333, 0.16], ["Si", 0.5, 0.3333, 0.16], ["Si", 0.6667, 0.6667, 0.16], ["Si", 0.8333, 0.0, 0.16], ["Si", 0.6667, 0.1667, 0.16], ["Si", 0.8333, 0.5, 0.16], ["Si", 0.0, 0.8333, 0.16], ["Si", 0.0, 0.3333, 0.16], ["C", 1.0, 0.5, 0.1732], ["C", 0.1667, 0.8333, 0.1732], ["C", 0.0, 0.0, 0.1732], ["C", 0.1667, 0.3333, 0.1732], ["C", 0.3333, 0.6667, 0.1732], ["C", 0.3333, 0.1667, 0.1732], ["C", 0.5, 0.5, 0.1732], ["C", 0.6667, 0.8333, 0.1732], ["C", 0.5, 1.0, 0.1732], ["C", 0.6667, 0.3333, 0.1732], ["C", 0.8333, 0.6667, 0.1732], ["C", 0.8333, 0.1667, 0.1732], ["Si", 1.0, 0.5, 0.2133], ["Si", 0.1667, 0.8333, 0.2133], ["Si", 0.0, 0.0, 0.2133], ["Si", 0.1667, 0.3333, 0.2133], ["Si", 0.3333, 0.6667, 0.2133], ["Si", 0.3333, 0.1667, 0.2133], ["Si", 0.5, 0.5, 0.2133], ["Si", 0.6667, 0.8333, 0.2133], ["Si", 0.5, 1.0, 0.2133], ["Si", 0.6667, 0.3333, 0.2133], ["Si", 0.8333, 0.6667, 0.2133], ["Si", 0.8333, 0.1667, 0.2133], ["C", 0.1667, 0.6667, 0.2267], ["C", 0.3333, 0.0, 0.2267], ["C", 0.1667, 0.1667, 0.2267], ["C", 0.3333, 0.5, 0.2267], ["C", 0.5, 0.8333, 0.2267], ["C", 0.5, 0.3333, 0.2267], ["C", 0.6667, 0.6667, 0.2267], ["C", 0.8333, 0.0, 0.2267], ["C", 0.6667, 0.1667, 0.2267], ["C", 0.8333, 0.5, 0.2267], ["C", 0.0, 0.8333, 0.2267], ["C", 0.0, 0.3333, 0.2267], ["H", 0.1667, 0.6667, 0.2493], ["H", 0.3333, 0.0, 0.2493], ["H", 0.1667, 0.1667, 0.2493], ["H", 0.3333, 0.5, 0.2493], ["H", 0.5, 0.8333, 0.2493], ["H", 0.5, 0.3333, 0.2493], ["H", 0.6667, 0.6667, 0.2493], ["H", 0.8333, 0.0, 0.2493], ["H", 0.6667, 0.1667, 0.2493], ["H", 0.8333, 0.5, 0.2493], ["H", 0.0, 0.8333, 0.2493], ["H", 0.0, 0.3333, 0.2493], ["O", 0.7526, 0.2567, 0.9099], ["Nb", 0.0311, 0.1313, 0.9364], ["O", 0.0509, 0.3121, 0.7532], ["O", 0.4906, 0.9993, 0.6144], ["Nb", 0.5334, 0.6783, 0.9382], ["O", 0.6809, 0.3253, 0.9654], ["O", 0.6473, 0.809, 0.9669], ["Ga", 0.3943, 0.3132, 0.9403], ["O", 0.6478, 0.8236, 0.6151], ["O", 0.0012, 0.3327, 0.6586], ["O", 0.3717, 0.6062, 0.8115], ["O", 0.1766, 0.0661, 0.7274], ["Ga", 0.9881, 0.6525, 0.6828], ["O", 0.4132, 0.0287, 0.9117], ["Nb", 0.9302, 0.2546, 0.8819], ["O", 0.6305, 0.0115, 0.7099], ["O", 0.6151, 0.5418, 0.8192], ["Ga", 0.1025, 0.7148, 0.8051], ["O", 0.7804, 0.1531, 0.8571], ["O", 0.0033, 0.4935, 0.6156], ["O", 0.9082, 0.6781, 0.8132], ["O", 0.0067, 0.0162, 0.9684], ["Nb", 0.7274, 0.6192, 0.7348], ["Nb", 0.0532, 0.6085, 0.8786], ["O", 0.7742, 0.8771, 0.8036], ["O", 0.8981, 0.4335, 0.8641], ["O", 0.5275, 0.3563, 0.9146], ["Ga", 0.2305, 0.9331, 0.7463], ["O", 0.1258, 0.1242, 0.6683], ["O", 0.5498, 0.5159, 0.7159], ["O", 0.316, 0.5205, 0.6607], ["Ga", 0.8143, 0.2972, 0.9465], ["O", 0.7346, 0.5085, 0.7641], ["O", 0.2071, 0.2112, 0.9214], ["O", 0.0489, 0.9904, 0.8327], ["O", 0.4782, 0.8405, 0.6617], ["Nb", 0.8122, 0.3328, 0.6421], ["O", 0.0604, 0.2339, 0.8596], ["O", 0.0049, 0.3024, 0.9252], ["O", 0.4294, 0.064, 0.7462], ["O", 0.6776, 0.1821, 0.6634], ["Ga", 0.8321, 0.8728, 0.8983], ["O", 0.3447, 0.5148, 0.9222], ["O", 0.1515, 0.6515, 0.6683], ["O", 0.832, 0.0291, 0.6626], ["O", 0.3233, 0.9882, 0.6697], ["O", 0.1123, 0.4724, 0.8907], ["Ga", 0.5662, 0.2271, 0.8992], ["Ga", 0.9932, 0.8346, 0.6311], ["O", 0.967, 0.677, 0.9034], ["Ga", 0.1667, 0.991, 0.6885], ["O", 0.8432, 0.181, 0.6155], ["Ga", 0.1532, 0.5143, 0.6414], ["Nb", 0.1056, 0.1869, 0.82], ["O", 0.996, 0.0015, 0.6157], ["O", 0.1471, 0.3188, 0.616], ["O", 0.1634, 0.3332, 0.965], ["O", 0.4807, 0.9792, 0.9665], ["Nb", 0.3995, 0.5437, 0.6981], ["O", 0.0446, 0.5445, 0.7854], ["Ga", 0.3503, 0.0174, 0.6319], ["Ga", 0.6512, 0.0026, 0.6707], ["O", 0.1929, 0.8358, 0.7119], ["Nb", 0.0059, 0.1599, 0.6457], ["O", 0.6022, 0.9444, 0.7693], ["Ga", 0.3164, 0.8055, 0.6853], ["Ga", 0.9936, 0.7725, 0.9391], ["O", 0.3347, 0.1623, 0.6153], ["Nb", 0.8707, 0.825, 0.8277], ["Nb", 0.5029, 0.6749, 0.6384], ["O", 0.3718, 0.6876, 0.711], ["O", 0.8436, 0.6807, 0.6148], ["O", 0.9918, 0.9245, 0.9203], ["O", 0.7682, 0.2556, 0.7545], ["O", 0.8774, 0.6302, 0.714], ["O", 0.1779, 0.8644, 0.7814], ["O", 0.8527, 0.4888, 0.6641], ["O", 0.5784, 0.658, 0.6718], ["O", 0.3379, 0.1704, 0.9662], ["Nb", 0.4439, 0.5054, 0.7986], ["O", 0.8501, 0.6752, 0.9644], ["O", 0.1693, 0.8357, 0.9618], ["Nb", 0.9373, 0.3496, 0.7787], ["O", 0.1305, 0.7086, 0.8448], ["O", 0.3251, 0.6573, 0.9644], ["O", 0.4928, 0.4992, 0.9643], ["O", 0.6786, 0.7127, 0.9145], ["O", 0.7939, 0.8164, 0.7423], ["Nb", 0.1868, 0.2412, 0.7461], ["O", 0.0984, 0.1306, 0.7815], ["O", 0.2038, 0.6889, 0.918], ["O", 0.7709, 0.3483, 0.8087], ["O", 0.5574, 0.2339, 0.8611], ["O", 0.2948, 0.3171, 0.8202], ["O", 0.4922, 0.8173, 0.9213], ["O", 0.5009, 0.5275, 0.6151], ["O", 0.9748, 0.2568, 0.8079], ["O", 0.7946, 0.8016, 0.8629], ["O", 0.0099, 0.8291, 0.6692], ["Ga", 0.7431, 0.5009, 0.8019], ["O", 0.3204, 0.652, 0.6158], ["Nb", 0.3654, 0.8794, 0.935], ["Nb", 0.6061, 0.0755, 0.7438], ["Nb", 0.1727, 0.4997, 0.9336], ["O", 0.838, 0.1565, 0.9657], ["O", 0.5548, 0.6306, 0.7675], ["O", 0.6869, 0.3393, 0.6143], ["O", 0.1675, 0.8558, 0.6152], ["Ga", 0.7209, 0.2779, 0.8445], ["O", 0.3491, 0.3551, 0.7658], ["Ga", 0.6757, 0.8252, 0.7695], ["O", 0.2501, 0.3628, 0.7126], ["O", 0.8805, 0.0661, 0.9041], ["O", 0.0017, 0.4809, 0.9627]]}, "definitions": "The barrier for holes is the channel's valence edge less the insulator's, and that for electrons is the insulator's conduction edge less the channel's. By our own rule, the glass's valence edge passes over one filled level for every 20 anions, which in oxides usually puts it 0.2 to 0.7 eV under the highest, and with nitrogen can put it further. Its conduction edge passes over up to as many empty levels that are spread over fewer than ten atoms.", "run_times": ["r²SCAN and HSE06 on the channel's crystal (8 atoms): 8 s on 16 vCPUs (Intel Xeon).", "melt, quench and vibrations of the glass with PET-MAD, 6 runs (108 atoms): 2,127 to 2,762 s each on 4 vCPUs (AMD EPYC).", "r²SCAN relaxation of the glass in the DFT code, 6 runs (108 atoms): 172 to 820 s each on 16 vCPUs (AMD EPYC, Intel Xeon).", "levels of the glass in the DFT code, once with HSE06 and twice with dielectric-dependent PBE0, 6 runs (108 atoms): 312 to 695 s each on 16 vCPUs (AMD EPYC, Intel Xeon).", "melt and quench of the insulator on the channel with PET-MAD, 10 runs (282 atoms): 918 to 2,003 s each on 16 vCPUs (AMD EPYC, Intel Xeon).", "r²SCAN relaxation of the stack in the DFT code, 10 runs (378 atoms): 233 to 570 s each on 16 vCPUs (AMD EPYC, Intel Xeon)."]}